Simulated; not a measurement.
{"material": "Fm-3m HfN(100) on Im-3m Ta(100)", "family": "joints between two conductors", "design": {"substrate": "Ta", "film": "HfN", "fit": 1}, "method": "One abrupt interface between two stoichiometric slabs in vacuum, at 0 K, with the film strained to the substrate. Indices are on the axes of each space group's standard setting. Each crystal was relaxed beforehand in r²SCAN+rVV10 in VASP. The learned potential PET-MAD ranked its faces and endings, and with D3 chose the arrangement, and but for magnetic metals and some other magnets set the film's thinning and inner displacements and each slab's far face, which DFT holds as they are. r²SCAN+rVV10 in our DFT code (PAW, 480 eV, dipole correction) relaxed up to 6 Å on each side of the interface, and the same atoms of each slab alone, for up to three pairs of endings. The values are those of the pair with the highest work of separation less the cost of its two cuts, which is the potential's less what the bare slabs gain in DFT.", "check_against_measurements": {"summary": "The works were compared with published values for 30 pairs. The 6 pairs of solid elements, whose values rest on estimated surface energies, were 0.27 J/m² off (root mean square), but the 24 of a metal on a carbide, nitride or boride, mostly measured as liquid drops and then raised by 28% (the median by which the solid metals' calculated surface energies exceed their liquids' measured surface tensions), were 1.3 J/m² too high on average, and their differences hardly beat predicting none (1.15 against 1.26 J/m²). The work functions of 41 faces, nearly all of elements, were 0.31 eV off, and 0.11 eV too low on average. Works between other compounds, and the distance, are unchecked. About a fifth of the library was added after this comparison: most of its magnets, ordered alloys and semimetals, every crystal of over 24 atoms, and those with Pr, Nd or a noble gas.", "properties": {"work of separation": {"bar": "missed, with an error in a change of 1.18 J/m², against a bar of 0.45 and 1.44 for predicting no change", "least_change_taken_as_resolved": "1.45 J/m²"}, "contact potential": {"bar": "missed, with an error in a change of 0.41 eV, against a bar of 0.30 and 0.82 for predicting no change", "least_change_taken_as_resolved": "0.45 eV"}}}, "warnings": ["Nothing tests how far the two crystals would react in time, or whether this interface could be grown. Other faces, endings or oxygen contents can give very different values."], "substrate": {"formula": "Ta", "space_group": "Im-3m", "lattice_lengths_A": [3.294, 3.294, 3.294], "face": "(100)", "cells_in_the_ending": 1, "outer_planes_before_relaxing": "Ta, Ta at 1.6 Å", "bare_work_function_eV": 4.01}, "film": {"formula": "HfN", "space_group": "Fm-3m", "lattice_lengths_A": [4.514, 4.514, 4.514], "face": "(100)", "cells_in_the_ending": 1, "outer_planes_before_relaxing": "HfN, HfN at 2.3 Å", "on_the_relaxed_bare_face": "each element's outermost atom lies at a depth of 0.0 Å for N and 0.2 Å for Hf", "note": "The lattice lengths are the unstrained crystal's, and the bare levels the strained film's.", "bare_work_function_eV": 2.27}, "fit": "1 cell of HfN(100) on 1 of Ta(100), with [01-1] along [001], in 10.9 Å² and 19 atoms; the film is strained by +3.2% and +3.2% in the plane and −0.8% along its normal", "values": {"work_of_separation_J_per_m2": 5.11, "shortest_distance_across_A": 2.14, "contact_potential_eV": -1.73}, "standard_errors": {}, "definitions": {"work_of_separation_J_per_m2": "The energy to part the interface into two relaxed slabs, with the film still strained.", "shortest_distance_across_A": "The shortest distance between an atom of the substrate and one of the film.", "contact_potential_eV": "The film's work function less the substrate's, on the bare faces that join."}, "search": ["the learned potential PET-MAD, with D3's dispersion, relaxed 32 placings, and has a work of separation of 5.09 J/m² for this one", "HfN ends, before relaxing and in one cell of its face, in HfN, HfN at 2.3 Å"], "other_endings": [], "bonding": "shortest distance across 2.14 Å (N–Ta, the film's atom first); contacts within 1.17 times their covalent radii and 0.7 Å of both atoms' shortest: N–Ta 9.2 per nm² at 2.14 Å, Hf–Ta 9.2 per nm² at 3.57 Å", "structure": {"cell_A": [[3.294, 0.0, 0.0], [0.0, 3.294, 0.0], [0.0, 0.0, 36.0]], "symbols": "Ta Ta Ta Ta Ta Ta Ta Hf N Hf N Hf N Hf N Hf N Hf N", "substrate_atoms": 7, "positions_from_the_learned_potential_A": [[3.29, 3.29, 6.53], [1.64, 1.64, 7.97], [3.29, 3.29, 9.64], [1.65, 1.65, 11.31], [0.0, 0.0, 12.95], [1.65, 1.65, 14.62], [0.0, 0.01, 16.15], [0.0, 0.01, 29.3], [1.65, 1.66, 29.47], [1.64, 1.66, 27.16], [0.0, 0.01, 27.19], [3.29, 0.01, 24.93], [1.64, 1.66, 24.93], [1.64, 1.66, 22.71], [3.29, 0.01, 22.69], [3.29, 0.01, 20.46], [1.65, 1.66, 20.43], [1.65, 1.65, 18.16], [0.0, 0.01, 18.3]], "relaxed_positions_A": [[3.29, 3.29, 6.53], [1.64, 1.64, 7.97], [3.29, 3.29, 9.64], [1.65, 1.65, 11.31], [0.0, 0.0, 12.96], [1.65, 1.65, 14.6], [-0.0, 0.0, 16.18], [0.0, 0.0, 29.29], [1.65, 1.65, 29.46], [1.65, 1.65, 27.15], [0.0, 0.0, 27.18], [3.29, 0.0, 24.92], [1.65, 1.65, 24.92], [1.65, 1.65, 22.71], [3.29, 0.0, 22.7], [3.29, 0.0, 20.46], [1.65, 1.65, 20.46], [1.65, 1.65, 18.17], [-0.0, 0.0, 18.33]], "largest_force_eV_per_A": 0.005}, "run_times": ["structure search with the learned potential PET-MAD and D3 (19 atoms): 86 s on 16 vCPUs (AMD EPYC).", "r²SCAN+rVV10 relaxation of a slab in our DFT code, 3 runs (7 to 19 atoms): 26 to 51 s each on 16 vCPUs (AMD EPYC, Intel Xeon).", "r²SCAN+rVV10 single point of a slab in our DFT code, 3 runs (7 to 19 atoms): 8 to 33 s each on 16 vCPUs (AMD EPYC)."]}